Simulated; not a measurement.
{"formula": "Cs4OBrF", "space_group": "P2_1/m", "property": "spin–orbit splittings at the band edges", "method": {"name": "r²SCAN with spin–orbit coupling", "program": "dft", "known_error": "In our tests on 11 semiconductors with no atom heavier than tellurium, r²SCAN's split-off energies were typically 5% under the measured ones (in Carrier and Wei, arXiv:cond-mat/0403409), while its gaps are usually too narrow, and its spin splittings have had only one test against measurement (Sakano et al., arXiv:1205.3005)."}, "notes": ["The bands, and so the gap, were made self-consistent with spin–orbit coupling, with no atom moved.", "The crystal has an inversion, which with time reversal keeps every level twofold, so no band's spins are split.", "Coordinates of k are in the reciprocal axes of the conventional cell.", "The remaining notes are on the crystal's structure and ground state.", "The gap in r²SCAN+rVV10 is typically 20 to 30% too narrow, by our tests."], "structure": {"cell": {"a": 7.394, "b": 7.338, "c": 9.108, "beta": 97.89}, "sites": [["Cs", "2e", -0.0081, 0.25, 0.407], ["Cs", "2e", 0.188, 0.25, 0.8523], ["Cs", "4f", 0.4201, 0.5001, 0.3033], ["O", "2e", 0.3315, 0.25, 0.5629], ["Br", "2e", 0.7036, 0.25, 0.0515], ["F", "2e", 0.8626, 0.25, 0.6694]], "relaxed_in": "r²SCAN+rVV10", "starting_structure": "a calculated one from the Alexandria database"}, "values": {"r²SCAN_gap_without_the_coupling_eV": 2.05, "r²SCAN_gap_with_the_coupling_eV": 2.05, "valence_top_at": "near k = (0.29, 0.33, 0.25)", "conduction_bottom_at": "Γ", "valence_spin_splitting_meV": 0, "valence_spin_splitting_coefficient_α_eV_Å": 0, "conduction_spin_splitting_meV": 0, "conduction_spin_splitting_coefficient_α_eV_Å": 0}, "ground_state": {"method": "r²SCAN+rVV10", "program": "dft", "energy_above_hull_meV_per_atom": 78, "magnetic_order": "none"}, "notes_on_the_results": {"notes": ["Without the coupling, neither edge is a threefold level that lies clear of the other bands, so no split-off energy is given."]}, "run_times": {"this_property": ["r²SCAN single point, 2 runs (14 atoms): 15 s (3×3×3 k-mesh) and 27 s (80 k-points) on 4 vCPUs (Intel Xeon).", "r²SCAN single point with band energies (14 atoms, 3×3×3 k-mesh, bands at 74 k-points): 21 s on 16 vCPUs (Intel Xeon).", "r²SCAN single point with band energies (14 atoms, 3×3×3 k-mesh, bands at 20 k-points): 27 s on 4 vCPUs (Intel Xeon).", "r²SCAN+SOC single point with band energies (14 atoms, 3×3×3 k-mesh, with a search for the band edges over many further k-points): 30 s on 16 vCPUs (Intel Xeon).", "Together these used 18 vCPU-minutes."]}}